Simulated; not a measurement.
{"formula": "CdS", "space_group": "F-43m", "property": "sound speeds, the Debye temperature, and rough estimates of the thermal conductivity", "method": {"name": "Christoffel's equation for sound, starting from the crystal as relaxed in r²SCAN+rVV10", "program": "dft", "run_in": "r²SCAN+rVV10", "by_quantity": ["Debye temperature, longitudinal speed of sound, transverse speed of sound: r²SCAN+rVV10, from the elastic constants"], "in_general": "The elastic constants, from strained cells in the ground state's own method, give the speeds and the Debye temperature. Cahill's model gives the conductivity of a glass, and Slack's formula a rough one for the crystal, with no scattering calculated and the anharmonicity guessed from Poisson's ratio. In our test on 51 measured crystals, with r²SCAN's elastic constants, Slack's was typically off by a factor of 2.6, either way. The ground state's own program gives the stresses. Our own scripts fit the elastic constants to them, and apply the published formulas."}, "values": {"longitudinal_sound_speed_of_a_polycrystal_in_km/s": 4.2, "shear_sound_speed_of_a_polycrystal_in_km/s": 1.83, "Debye_mean_of_the_sound_speeds_in_km/s": 2.04, "highest_sound_speed_in_any_direction_in_km/s": 4.47, "lowest_sound_speed_in_any_direction_in_km/s": 1.33, "acoustic_impedance_of_a_polycrystal_in_MRayl": 20.1, "Debye_temperature_from_the_elastic_constants_in_K": 207, "least_lattice_thermal_conductivity_at_300_K_by_Cahill's_model_in_W/(m_K)": 0.49, "lattice_thermal_conductivity_at_300_K_by_Slack's_formula_in_W/(m_K)": 2.0}, "structure": {"cell": {"a": 5.851}, "sites": [["Cd", "4a", 0, 0, 0], ["S", "4c", 0.25, 0.25, 0.25]], "relaxed_in": "r²SCAN+rVV10", "starting_structure": "a measured one from the Crystallography Open Database"}, "notes_on_the_results": {"notes": ["Sound, from the elastic constants by the DFT code's r²SCAN+rVV10: in a polycrystal 4.20 km/s lengthwise and 1.83 in shear, from a bulk modulus of 63.0 GPa, a shear modulus of 16.1 GPa and a density of 4.79 g/cm³. Its acoustic impedance is 20.1 MRayl.", "The three waves' speeds in km/s are 3.94, 2.27 and 2.27 along a. Over all directions they range from 1.33 to 4.47.", "Debye temperature: 207 K, from a mean speed of 2.04 km/s, which is over the single crystal's directions and weights the slowest waves most.", "Cahill's model gives 0.49 W/(m K) at 300 K for the conductivity that its lattice would have as a glass, which is roughly the least that it could have.", "Slack's formula gives 2 W/(m K) at 300 K, for 2 atoms in the primitive cell and a Grüneisen parameter of 2.43, which is only guessed from Poisson's ratio, 0.38. No scattering of phonons was calculated."]}, "run_times": {"this_calculation": ["r²SCAN+rVV10 relaxation in a fixed cell for the elastic constants, 2 runs (2 atoms, 7×7×7 k-mesh, 3 steps): 26 to 31 s each on 4 vCPUs (Intel Xeon)."]}}